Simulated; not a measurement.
{"material": "amorphous Si₀.₆Ge₀.₄O₂ on GaN", "family": "amorphous insulators on GaN and silicon carbide", "design": {"channel": "GaN", "host": "Si", "guest": "Ge", "share": 0.4, "nitrogen": 0}, "what": "one cell of amorphous Si₀.₆Ge₀.₄O₂", "formula": "Ge15O76Si23", "method": "Quenched from the melt with the learned potential PET-MAD, which also gave the vibrations, and relaxed with its cell in r²SCAN (our DFT code). The gap with vibrations is from one snapshot, so its difference from the gap at rest is noisy. A gap is at Γ. It passes over one filled level for every 20 anions, and up to as many empty ones that are spread over fewer than ten atoms. The optical permittivity is from r²SCAN in VASP.", "check_against_measurements": {"summary": "Barriers for holes were compared with 18 photoemission values from three groups, mostly of simple oxides on GaN. A change of insulator within one group's values was 0.63 eV off, against 1.03 eV for predicting no change, but among the metal oxides alone it was hardly better than predicting no change. Barriers for electrons failed the same check (1.6 eV off, no better than no change), and oxynitrides, the interface's own dipole and the other properties are unchecked.", "properties": {"barrier for holes": {"bar": "missed, with an error in a change of 0.63 eV, where 0.5 was allowed and predicting no change gives 1.03", "least_change_taken_as_resolved": "0.65 eV"}}, "failed": {"barrier for electrons": "an error in a change of 1.63 eV, against a bar of 0.50 and 1.60 for predicting no change"}}, "known_limit": "Against 12 measured cases on GaN and SiC, ten of this method's conduction edges were within about 0.8 eV, as often high as low. MgO's was about 3 eV too low, and that of an oxide of Al and Ti 1.5 eV too high. So a change in the barrier for electrons between insulators was no better than predicting none.", "caveats": ["By our own rule, a cell is partly crystallised if its cations' strongest Bragg peak is over half a perfect crystal's. Glassy ones have 0.15 to 0.4 of it, and some lie between.", "The hybrid's gaps of these glasses can miss those of real films by about 2 eV either way. Silica's is 9.9 eV against a measured 8.9 (Afanas'ev and Stesmans, 2000), and MgO's barriers on GaN are 2.3 eV for holes and 0.1 for electrons, against a measured 1.2 and 2.8 (Supardan and colleagues, 2019)."], "quench_ps": 13.8, "partly_crystallised": false, "density_g_cm3": 2.783, "optical_permittivity_zz": 2.299, "gap_ev": {"r2scan": 5.305, "hse06": 6.525, "dielectric_dependent_pbe0": 9.328, "dielectric_dependent_pbe0_with_vibrations": 8.92}, "cations": {"Ge": {"anions_around": 4.133, "median_bond_angstrom": 1.745}, "Si": {"anions_around": 4.0, "median_bond_angstrom": 1.62}}, "largest_force_left_ev_angstrom": 0.036, "structure_from_learned_potential": {"lattice_angstrom": [[12.048, 0.0, 0.0], [0.0, 12.048, 0.0], [0.0, 0.0, 12.048]], "sites_fractional": [["Si", 0.607, 0.3933, 0.509], ["Ge", 0.421, 0.9502, 0.0808], ["Ge", 0.116, 0.3208, 0.0101], ["Ge", 0.1346, 0.3203, 0.3855], ["Si", 0.8212, 0.1249, 0.0465], ["O", 0.0348, 0.0361, 0.1877], ["O", 0.0478, 0.4309, 0.3525], ["O", 0.2652, 0.8305, 0.4815], ["Si", 0.8958, 0.8403, 0.7079], ["O", 0.3499, 0.844, 0.151], ["O", 0.9904, 0.6045, 0.2175], ["O", 0.4968, 0.9706, 0.4063], ["Ge", 0.5234, 0.6419, 0.4503], ["O", 0.8428, 0.73, 0.5303], ["O", 0.4659, 0.0498, 0.1716], ["O", 0.4439, 0.4831, 0.0722], ["O", 0.7359, 0.7466, 0.3327], ["O", 0.0101, 0.7309, 0.3888], ["O", 0.5948, 0.7465, 0.5263], ["Ge", 0.2507, 0.9462, 0.9026], ["O", 0.1281, 0.0042, 0.5941], ["Si", 0.935, 0.6501, 0.4702], ["Ge", 0.2362, 0.7709, 0.0986], ["Ge", 0.5535, 0.0193, 0.282], ["O", 0.6363, 0.7192, 0.1258], ["O", 0.2446, 0.4256, 0.701], ["O", 0.4872, 0.6806, 0.964], ["O", 0.9063, 0.9368, 0.8002], ["O", 0.1973, 0.4005, 0.9198], ["Ge", 0.0783, 0.642, 0.678], ["O", 0.9308, 0.1056, 0.515], ["Si", 0.4843, 0.3551, 0.0805], ["Si", 0.685, 0.2538, 0.7086], ["O", 0.8737, 0.1145, 0.9226], ["O", 0.1563, 0.2335, 0.736], ["O", 0.6066, 0.5266, 0.4842], ["O", 0.5518, 0.836, 0.7613], ["Si", 0.6743, 0.8477, 0.8096], ["O", 0.4473, 0.9674, 0.6227], ["Si", 0.022, 0.7314, 0.2515], ["O", 0.3809, 0.6373, 0.4776], ["Si", 0.9233, 0.9619, 0.2026], ["O", 0.3776, 0.2761, 0.0941], ["Si", 0.4671, 0.2463, 0.615], ["Si", 0.2235, 0.3047, 0.6462], ["O", 0.8879, 0.216, 0.119], ["O", 0.3408, 0.8956, 0.8028], ["O", 0.7654, 0.1419, 0.6994], ["O", 0.9439, 0.8287, 0.1963], ["Si", 0.2206, 0.4853, 0.8197], ["Si", 0.1216, 0.0864, 0.2792], ["O", 0.53, 0.6881, 0.312], ["O", 0.9986, 0.587, 0.5706], ["O", 0.6965, 0.3401, 0.6014], ["O", 0.2717, 0.6354, 0.0652], ["O", 0.8653, 0.4228, 0.2245], ["Si", 0.0038, 0.045, 0.6139], ["O", 0.8324, 0.0067, 0.1125], ["O", 0.1663, 0.2849, 0.1373], ["O", 0.5017, 0.1531, 0.5242], ["O", 0.7594, 0.3874, 0.0203], ["O", 0.7177, 0.3047, 0.8282], ["O", 0.3912, 0.7581, 0.6496], ["O", 0.3321, 0.5524, 0.8565], ["O", 0.9912, 0.1134, 0.7281], ["O", 0.1126, 0.5669, 0.7954], ["O", 0.6325, 0.1403, 0.2935], ["O", 0.0731, 0.1936, 0.3464], ["Ge", 0.7217, 0.7858, 0.4725], ["Si", 0.559, 0.2584, 0.294], ["Si", 0.4333, 0.8678, 0.7113], ["O", 0.871, 0.9831, 0.3261], ["O", 0.7662, 0.8038, 0.7172], ["O", 0.0731, 0.2039, 0.9315], ["O", 0.431, 0.2233, 0.3048], ["O", 0.156, 0.3145, 0.5307], ["O", 0.5512, 0.3277, 0.9667], ["Ge", 0.8789, 0.3597, 0.0962], ["Si", 0.0964, 0.1461, 0.8149], ["Si", 0.6808, 0.2975, 0.9579], ["Si", 0.3075, 0.7236, 0.5529], ["O", 0.1224, 0.9789, 0.3653], ["O", 0.5325, 0.8867, 0.014], ["O", 0.6833, 0.769, 0.9182], ["O", 0.3333, 0.0237, 0.9922], ["O", 0.6185, 0.3294, 0.3926], ["O", 0.8782, 0.5552, 0.3957], ["O", 0.6983, 0.1748, 0.0172], ["O", 0.927, 0.925, 0.5959], ["O", 0.4867, 0.3685, 0.564], ["O", 0.6925, 0.978, 0.8383], ["Si", 0.5834, 0.7617, 0.0089], ["Ge", 0.2081, 0.9623, 0.4784], ["Ge", 0.3028, 0.246, 0.2166], ["Si", 0.4404, 0.0361, 0.5079], ["O", 0.2456, 0.1096, 0.2355], ["O", 0.3386, 0.236, 0.6425], ["O", 0.146, 0.7603, 0.2105], ["O", 0.7277, 0.9327, 0.4944], ["O", 0.1854, 0.8393, 0.9781], ["O", 0.1552, 0.0273, 0.8342], ["O", 0.2609, 0.3415, 0.3227], ["Ge", 0.8134, 0.053, 0.8084], ["Ge", 0.384, 0.5833, 0.9888], ["O", 0.9958, 0.7544, 0.7228], ["O", 0.9967, 0.4043, 0.0266], ["Ge", 0.8536, 0.9941, 0.4649], ["O", 0.5712, 0.3353, 0.1828], ["Si", 0.9487, 0.4993, 0.2942], ["Si", 0.6268, 0.7623, 0.2522], ["O", 0.3115, 0.0605, 0.4781], ["O", 0.2, 0.669, 0.6078], ["O", 0.5529, 0.2242, 0.7166], ["O", 0.6167, 0.8959, 0.2418]]}, "structure_after_r2scan": {"lattice_angstrom": [[12.183, 0.482, -0.228], [0.482, 12.021, 0.395], [-0.228, 0.395, 12.06]], "sites_fractional": [["Si", 0.5912, 0.3761, 0.5116], ["Ge", 0.4266, 0.9501, 0.0702], ["Ge", 0.1102, 0.3123, 0.9915], ["Ge", 0.1536, 0.3196, 0.3712], ["Si", 0.8213, 0.1417, 0.0612], ["O", 0.029, 0.0524, 0.197], ["O", 0.0613, 0.4292, 0.322], ["O", 0.2682, 0.839, 0.5151], ["Si", 0.904, 0.8462, 0.7227], ["O", 0.3564, 0.845, 0.1397], ["O", 0.0019, 0.6219, 0.2031], ["O", 0.4729, 0.9726, 0.4085], ["Ge", 0.5258, 0.6389, 0.4602], ["O", 0.857, 0.7326, 0.5157], ["O", 0.4652, 0.0531, 0.1515], ["O", 0.4268, 0.4852, 0.0899], ["O", 0.7272, 0.7376, 0.3286], ["O", 0.0281, 0.7305, 0.3794], ["O", 0.6112, 0.7282, 0.5304], ["Ge", 0.2574, 0.959, 0.8893], ["O", 0.0986, 0.0115, 0.5799], ["Si", 0.9531, 0.654, 0.4589], ["Ge", 0.2386, 0.7873, 0.0896], ["Ge", 0.5283, 0.0226, 0.2842], ["O", 0.6216, 0.7076, 0.1349], ["O", 0.25, 0.427, 0.6994], ["O", 0.4877, 0.6698, 0.9599], ["O", 0.9226, 0.9353, 0.8146], ["O", 0.2047, 0.3812, 0.9136], ["Ge", 0.0903, 0.6439, 0.6777], ["O", 0.8897, 0.1147, 0.5092], ["Si", 0.4772, 0.3571, 0.085], ["Si", 0.6751, 0.2431, 0.7212], ["O", 0.875, 0.1053, 0.946], ["O", 0.1297, 0.2566, 0.7049], ["O", 0.5981, 0.5083, 0.4851], ["O", 0.5677, 0.8464, 0.7654], ["Si", 0.6864, 0.837, 0.8269], ["O", 0.4345, 0.9593, 0.626], ["Si", 0.0373, 0.7406, 0.2431], ["O", 0.3883, 0.6431, 0.4955], ["Si", 0.9288, 0.9731, 0.2192], ["O", 0.3789, 0.2751, 0.0864], ["Si", 0.4583, 0.235, 0.6248], ["Si", 0.2248, 0.3146, 0.6394], ["O", 0.889, 0.2352, 0.1179], ["O", 0.3487, 0.8802, 0.8121], ["O", 0.7598, 0.13, 0.7284], ["O", 0.9559, 0.8453, 0.189], ["Si", 0.2271, 0.4761, 0.8198], ["Si", 0.1294, 0.0862, 0.2783], ["O", 0.5214, 0.6851, 0.3205], ["O", 0.0241, 0.592, 0.5648], ["O", 0.6845, 0.319, 0.6049], ["O", 0.2661, 0.6563, 0.0402], ["O", 0.8736, 0.4545, 0.199], ["Si", 0.9774, 0.0569, 0.6082], ["O", 0.8237, 0.0317, 0.1458], ["O", 0.1637, 0.2655, 0.1201], ["O", 0.4868, 0.1454, 0.5333], ["O", 0.753, 0.408, 0.0073], ["O", 0.7, 0.3133, 0.8272], ["O", 0.4137, 0.7451, 0.6703], ["O", 0.3339, 0.538, 0.861], ["O", 0.9812, 0.1239, 0.7185], ["O", 0.1141, 0.5596, 0.7986], ["O", 0.6321, 0.1173, 0.3052], ["O", 0.0945, 0.1925, 0.3522], ["Ge", 0.7241, 0.7778, 0.4646], ["Si", 0.5566, 0.2394, 0.3004], ["Si", 0.4417, 0.8601, 0.7218], ["O", 0.8956, 0.96, 0.3491], ["O", 0.7831, 0.8024, 0.7389], ["O", 0.0679, 0.2061, 0.9082], ["O", 0.4362, 0.1885, 0.2978], ["O", 0.1849, 0.3387, 0.5109], ["O", 0.5448, 0.3539, 0.9712], ["Ge", 0.879, 0.3791, 0.0812], ["Si", 0.0913, 0.1603, 0.789], ["Si", 0.6734, 0.3193, 0.9572], ["Si", 0.3208, 0.7231, 0.578], ["O", 0.1372, 0.9715, 0.3604], ["O", 0.53, 0.8768, 0.0025], ["O", 0.6837, 0.7432, 0.929], ["O", 0.3392, 0.0329, 0.9738], ["O", 0.6004, 0.3098, 0.4002], ["O", 0.9024, 0.5623, 0.3843], ["O", 0.6989, 0.1965, 0.0238], ["O", 0.9071, 0.9369, 0.608], ["O", 0.4733, 0.3575, 0.5658], ["O", 0.7103, 0.9564, 0.8743], ["Si", 0.5787, 0.7466, 0.0091], ["Ge", 0.2004, 0.9694, 0.4895], ["Ge", 0.302, 0.23, 0.1989], ["Si", 0.4237, 0.036, 0.5116], ["O", 0.2511, 0.0965, 0.2305], ["O", 0.3343, 0.229, 0.6614], ["O", 0.1588, 0.7652, 0.204], ["O", 0.714, 0.9257, 0.4816], ["O", 0.1799, 0.8734, 0.9746], ["O", 0.1744, 0.0483, 0.7993], ["O", 0.2711, 0.3302, 0.2977], ["Ge", 0.8166, 0.0388, 0.8399], ["Ge", 0.3802, 0.5863, 0.9866], ["O", 0.0083, 0.7593, 0.7179], ["O", 0.9923, 0.4058, 0.0028], ["Ge", 0.8324, 0.9937, 0.4666], ["O", 0.564, 0.3223, 0.1895], ["Si", 0.9605, 0.5141, 0.2747], ["Si", 0.6104, 0.7567, 0.2553], ["O", 0.2926, 0.0716, 0.4903], ["O", 0.2202, 0.6674, 0.6348], ["O", 0.5486, 0.2088, 0.7267], ["O", 0.5845, 0.8895, 0.247]]}, "run_times": ["r²SCAN and HSE06 on the channel's crystal in our DFT code (4 atoms): 11 s on 16 vCPUs (Intel Xeon).", "melt, quench and vibrations of the glass with PET-MAD, 6 runs (114 atoms): 1,279 to 2,424 s each on 4 vCPUs (AMD EPYC, Intel Xeon).", "r²SCAN relaxation of the glass in our DFT code, 6 runs (114 atoms): 92 to 279 s each on 16 vCPUs (AMD EPYC, Intel Xeon).", "levels of the glass in our DFT code, once with HSE06 and twice with dielectric-dependent PBE0, 6 runs (114 atoms): 265 to 495 s each on 16 vCPUs (AMD EPYC, Intel Xeon).", "melt and quench of the insulator on the channel with PET-MAD, 10 runs (297 atoms): 797 to 2,267 s each on 16 vCPUs (AMD EPYC, Intel Xeon).", "r²SCAN relaxation of the stack in our DFT code, 10 runs (387 atoms): 276 to 1,215 s each on 16 vCPUs (AMD EPYC, Intel Xeon)."]}